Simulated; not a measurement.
{"title": "First ligand exchange, on α-cristobalite SiO₂(101) with 4.9 single silanols per nm²: SiMe₃(NHSiMe₃) binds at O–H and loses Me as CH₄", "sort": "first ligand exchange", "process": "Steps of this sort occur in a precursor's half-cycle of atomic layer deposition. These molecules and this surface are one of many combinations that were calculated for comparison, and need not be a working process.", "equation": "O–H* + SiMe₃(NHSiMe₃) → O–SiMe₂(NHSiMe₃)* + CH₄", "notation": "A star marks what is bound to the surface. Me is methyl and NHSiMe₃ is trimethylsilylamido.", "surface": "α-cristobalite SiO₂(101) with 4.9 single silanols per nm²", "molecules": ["SiMe₃(NHSiMe₃), hexamethyldisilazane (HMDS)", "CH₄, methane"], "series": [{"series": "on several surfaces: SiMe₃(NHSiMe₃) binds at X–H and loses Me as CH₄", "what_changes": "the surface", "here": "α-cristobalite SiO₂(101) with 4.9 single silanols per nm²"}, {"series": "on α-cristobalite SiO₂(101) with 4.9 single silanols per nm²: a precursor of Si binds at O–H and loses Me as CH₄", "what_changes": "the rest of the precursor", "here": "SiMe₃(NHSiMe₃)"}, {"series": "on α-cristobalite SiO₂(101) with 4.9 single silanols per nm²: SiMe₃(NHSiMe₃) binds at O–H and loses L as HL", "what_changes": "which ligand L reacts", "here": "Me"}], "method": {"slab": "The slab was cut from the bulk crystal, with two sheets of tetrahedra. Its lowest layers are held at the bulk's places, and their cut bonds are capped with H. Its top was annealed with the learned potential PET-MAD-S 1.6, and r²SCAN+rVV10 then chose among several forms. The cell has r²SCAN+rVV10's own lattice constants. For this record DFT relaxed all but the 40 held atoms of the slab's 112 (Si₃₂H₁₆O₆₄), in a periodic cell of 12.86 by 12.86 Å at 99° (1.63 nm²) that is 27.5 Å high. Any DFT that went into making the slab beforehand, as for its lattice constants, was done in our DFT code, another plane-wave PAW code.", "dft": "Plane-wave PAW DFT in VASP 6.6.1, with a cutoff of 500 eV, the Γ point alone, Gaussian smearing of 0.01 eV and a dipole correction. Each gas is one molecule in a box, at the same cutoff. The PAW datasets are VASP's C_GW_new, H_GW, N_GW_new, O_GW_new and Si, whose projectors are applied in real space on slabs. Structures were converged on r²SCAN+rVV10's own forces, to 0.03 eV/Å unless a doubt says otherwise, by our optimiser, in which a learned potential only chooses the next point. Each energy is then a single point from a fresh start, with its total moment held at a whole number. Where a closed shell on a slab had orbitals that polarise easily, or a narrow gap, a start with opposed moments was tried too, and a triplet if that won, if the gap was narrow or, in r²SCAN+rVV10, if one atom had filled and empty levels close together. A molecule with a small gap was tried at other total moments. Other methods began from r²SCAN+rVV10's moments, and on a slab kept an open shell's total. The lowest state is given, and that search can miss a lower one. The values in HSE06-D3(BJ), rev-vdW-DF2 and RPBE are such single points on r²SCAN+rVV10's structures, and not those methods' own minima or saddles. RPBE has no dispersion term, so can put a state that dispersion binds, as it does a large adsorbed molecule, far too high. Short launches in RPBE start each run, seed its spins, and print the charges of r²SCAN+rVV10's orbitals, which they then hold still. Their energies and forces, of which VASP can warn, aren't used.", "search": "Paths were searched with the potential PET-MAD (PET-MAD-S 1.6, learned from r²SCAN without spin), with D3(BJ) added. From 8 choices of reacting atoms it relaxed 224 poses with the bonds half made, tried to climb from 32 of them to saddles, and drove the bonds from 20 other starts, and found 46 paths, repeats included. The choices were of these sorts: at an OH bonded to one Si, with that group's own hydrogen; at an OH bonded to one Si, whose proton is passed on by an OH bonded to one Si. A second learned potential made 177 further searches for saddles and relaxed 200 poses of the adsorbed gas. The path that is given began as the second potential's proposal. 8 of the lowest paths were then tried in DFT. The record gives one that runs downhill from the gas if there is one, and otherwise the lowest, preferring those without side reactions. Each saddle has a negative curvature in DFT, and was followed down on both sides. A lower path, or another reaction altogether, may exist. Any barrier between the gas and the path's start wasn't searched for in DFT.", "clusters": "A value “on a cluster” is the slab's in HSE06-D3(BJ), plus the named method's less HSE06-D3(BJ)'s on C6H23NOSi3, which is cut from each structure around the reacting atoms, with H on its 3 cut bonds. A gas is its own cluster. Those runs are PySCF's, all-electron and scalar-relativistic (X2C), with density fitting and no counterpoise correction. The functionals are in x2c-TZVPPall with added diffuse functions, and the VV10 and rVV10 terms are evaluated on densities that were converged without them. CCSD(T) is on restricted Hartree–Fock orbitals in x2c-TZVPPall, with a frozen core, and without the empty natural orbitals that MP2 and HSE06 hardly fill. MP2 adds those orbitals and the step to x2c-QZVPPall with diffuse functions, without extrapolating. Whatever the cluster leaves out, such as most of a molecule's binding by dispersion, stays the hybrid's. As a test of the cut, the change from r²SCAN+rVV10 to HSE06-D3(BJ) in the barrier differs by 0.03 eV between cluster and slab, or 2% of that value. In six other cases, ωB97M-V's values on a cluster lay a mean 0.07 eV (6%) from its values on the whole slab in our DFT code, mostly binding more, and 0.19 eV (25%) for one adsorption.", "zero_point_terms": "They are harmonic, from the vibrations of 18 atoms at and around the reacting bonds, with all the others held. Each is for r²SCAN+rVV10's own states, and needn't suit a method whose value is between others. None is given for a value whose free molecule isn't wholly among those atoms. DFT's are from central differences of 0.03 Å, which soften the turning of an X–H, so that a free H₂'s or HF's reads up to about 200i cm⁻¹. "}, "known_errors": ["This sort of step missed our check against measurements. Against 4 measured apparent activation energies, of silanes with silica's OH and of water with Al–CH₃, with zero-point terms added, r²SCAN+rVV10 was off by 0.27 eV on average (31% of their mean size), and too low in 2. On the same structures the error was 0.26 eV (30%) in HSE06-D3(BJ), 0.28 eV (33%) in rev-vdW-DF2, 0.48 eV (56%) in RPBE. Of 5 differences over 0.3 eV between those cases, r²SCAN+rVV10 had the right sign in 3, and was off by 0.45 eV (55%) on average. One reference was measured in supercritical CO₂, and one is our slope through two measured rates. No barrier of a metal precursor, or on a nitride, was checked. As a rough test of energies, one molecule's ligand exchanges in r²SCAN+rVV10 released this share of a whole cycle's measured heat, which includes the film's condensation: 72% for Al₂O₃. These checks, and any counts of repeated searches, are from calculations in our DFT code, another code. On our DFT code's structures for 81 cases, VASP's barriers and energies differed from that code's by a mean 0.016 eV in r²SCAN+rVV10 (1.4% of their mean size), by 0.009 eV or less in HSE06-D3(BJ) and RPBE (under 1%), and by 0.031 eV in rev-vdW-DF2 (3%). In the 38 quickest of 64 cases that were repeated whole, r²SCAN+rVV10's values differed by a median 0.013 eV (1%). But three of those searches ended with another path or site, and had values up to fourfold, or 1.5 eV, apart.", "In 97 random steps of this kind, searched with one potential, a second search with twice the tries found a path more than 0.1 eV lower, or one with no barrier, in 16, where barriers averaged 0.9 eV. Three slower ones hadn't ended, and neither search can find a mechanism that wasn't among its routes.", "In our DFT code, a finer k-mesh moved barriers and reaction energies by under 0.01 eV on average (under 1%), and by 0.17 eV at most.", "Energies are electronic ones, extrapolated to no smearing, with no zero-point, thermal or entropy terms and no spin–orbit coupling. They hold for this slab and coverage, and the slab's size wasn't varied for this case."], "reacting_bonds": {"site_and_mechanism": "at an OH bonded to one Si, with that group's own hydrogen", "bonds_to_form": ["H102–C118", "Si113–O98"], "bonds_to_break": ["O98–H102", "Si113–C118"]}, "outcome": "One saddle was found on the path.", "values": [{"quantity": "barrier", "definition": "The energy of the saddle less that of the adsorbed complex. The path itself starts 0.15 eV above the latter, and no barrier between those two was calculated.", "eV": {"r²SCAN+rVV10": 1.82, "CCSD(T) on a cluster": 2.05, "HSE06-D3(BJ)": 1.9, "rev-vdW-DF2": 1.74, "RPBE": 1.98, "ωB97M-V on a cluster": 1.97}, "agreement": "The slab's 3 methods with dispersion span 0.16 eV, or 9% of r²SCAN+rVV10's value.", "zero_point_term_to_add_eV": {"r²SCAN+rVV10": -0.07}}, {"quantity": "saddle's energy from the gas", "definition": "The energy of the saddle less that of the reactants apart. It's negative where the saddle lies below the gas's level.", "eV": {"r²SCAN+rVV10": 0.87, "CCSD(T) on a cluster": 1.03, "HSE06-D3(BJ)": 0.88, "rev-vdW-DF2": 0.85, "RPBE": 2.24, "ωB97M-V on a cluster": 0.94}, "agreement": "The slab's 3 methods with dispersion agree on the sign, and span 0.03 eV, or 3% of r²SCAN+rVV10's value. RPBE, without dispersion, has the same sign as r²SCAN+rVV10."}, {"quantity": "reverse barrier", "definition": "The energy of the saddle less that of the path's end.", "eV": {"r²SCAN+rVV10": 3.21, "CCSD(T) on a cluster": 3.52, "HSE06-D3(BJ)": 3.3, "rev-vdW-DF2": 3.08, "RPBE": 3.4, "ωB97M-V on a cluster": 3.39}, "agreement": "The slab's 3 methods with dispersion span 0.22 eV, or 7% of r²SCAN+rVV10's value.", "zero_point_term_to_add_eV": {"r²SCAN+rVV10": -0.03}}, {"quantity": "largest rise", "definition": "Each method's own largest rise from one state to a later one, between the reactants and the products, among the states that it calculated. In r²SCAN+rVV10 it's from the adsorbed complex to the saddle.", "eV": {"r²SCAN+rVV10": 1.82, "CCSD(T) on a cluster": 2.05, "HSE06-D3(BJ)": 1.9, "rev-vdW-DF2": 1.74, "RPBE": 2.24, "ωB97M-V on a cluster": 1.97}, "agreement": "The slab's 3 methods with dispersion span 0.16 eV, or 9% of r²SCAN+rVV10's value.", "zero_point_term_to_add_eV": {"r²SCAN+rVV10": -0.07}}, {"quantity": "adsorption energy", "definition": "The energy of the adsorbed complex less that of the reactants apart. It's negative where the gas binds, before it reacts. Only places near the reacting sites were searched.", "eV": {"r²SCAN+rVV10": -0.95, "CCSD(T) on a cluster": -1.02, "HSE06-D3(BJ)": -1.02, "rev-vdW-DF2": -0.9, "RPBE": 0.26, "ωB97M-V on a cluster": -1.02}, "agreement": "The slab's 3 methods with dispersion agree on the sign, and span 0.12 eV, or 13% of r²SCAN+rVV10's value. RPBE, without dispersion, has the opposite sign to r²SCAN+rVV10."}, {"quantity": "reaction energy", "definition": "The energy of the products apart less that of the reactants apart. It's negative where the step releases energy. The surface after was relaxed from this path's end, and may not be in its lowest form.", "eV": {"r²SCAN+rVV10": -2.13, "CCSD(T) on a cluster": -2.27, "HSE06-D3(BJ)": -2.19, "rev-vdW-DF2": -2.03, "RPBE": -1.28, "ωB97M-V on a cluster": -2.23}, "agreement": "The slab's 3 methods with dispersion agree on the sign, and span 0.16 eV, or 8% of r²SCAN+rVV10's value. RPBE, without dispersion, has the same sign as r²SCAN+rVV10."}, {"quantity": "reaction energy before anything leaves", "definition": "The energy of the path's end less that of the reactants apart.", "eV": {"r²SCAN+rVV10": -2.34, "CCSD(T) on a cluster": -2.49, "HSE06-D3(BJ)": -2.41, "rev-vdW-DF2": -2.24, "RPBE": -1.16, "ωB97M-V on a cluster": -2.45}, "agreement": "The slab's 3 methods with dispersion agree on the sign, and span 0.17 eV, or 7% of r²SCAN+rVV10's value. RPBE, without dispersion, has the same sign as r²SCAN+rVV10."}, {"quantity": "desorption energy of what leaves", "definition": "The energy of the products apart less that of the path's end. It includes the surface's relaxation afterwards, and no barrier to it was searched for.", "eV": {"r²SCAN+rVV10": 0.21, "CCSD(T) on a cluster": 0.22, "HSE06-D3(BJ)": 0.23, "rev-vdW-DF2": 0.21, "RPBE": -0.12, "ωB97M-V on a cluster": 0.22}, "agreement": "The slab's 3 methods with dispersion agree on the sign, and span 0.02 eV, or 10% of r²SCAN+rVV10's value. RPBE, without dispersion, has the opposite sign to r²SCAN+rVV10.", "zero_point_term_to_add_eV": {"r²SCAN+rVV10": -0.01}}], "rate_constants": {"about": "log₁₀ of rates in s⁻¹ over one saddle at one site, by harmonic transition-state theory. Each takes its method's energies, and r²SCAN+rVV10's quantum vibrations of the atoms that the zero-point terms cover, with those under 50 cm⁻¹ raised to that. The spread is that of the methods with dispersion. It isn't the whole error, since tunnelling, other paths, anharmonic motion and the other atoms' entropy are left out. None is given where a barrier is too low for the theory, or from a molecule that the method binds by under 3kT. They haven't been checked against measurements, and aren't rates of growth or etching.", "tables": [{"of": "From the adsorbed complex over the saddle. The molecule can desorb instead, so this doesn't rank gases by how readily they react.", "rates": [{"celsius": 100, "log10_per_second": {"r²SCAN+rVV10": -11.6, "CCSD(T) on a cluster": -14.6, "HSE06-D3(BJ)": -12.7, "rev-vdW-DF2": -10.5, "RPBE": null, "ωB97M-V on a cluster": -13.5}, "spread_in_decades": 4.1}, {"celsius": 200, "log10_per_second": {"r²SCAN+rVV10": -6.6, "CCSD(T) on a cluster": -9.0, "HSE06-D3(BJ)": -7.5, "rev-vdW-DF2": -5.8, "RPBE": null, "ωB97M-V on a cluster": -8.1}, "spread_in_decades": 3.2}, {"celsius": 300, "log10_per_second": {"r²SCAN+rVV10": -3.4, "CCSD(T) on a cluster": -5.3, "HSE06-D3(BJ)": -4.1, "rev-vdW-DF2": -2.7, "RPBE": null, "ωB97M-V on a cluster": -4.6}, "spread_in_decades": 2.6}, {"celsius": 400, "log10_per_second": {"r²SCAN+rVV10": -1.1, "CCSD(T) on a cluster": -2.8, "HSE06-D3(BJ)": -1.7, "rev-vdW-DF2": -0.5, "RPBE": null, "ωB97M-V on a cluster": -2.2}, "spread_in_decades": 2.3}]}, {"of": "Backwards from the path's end over the saddle. The molecule can desorb instead, so this doesn't rank gases by how readily they react.", "rates": [{"celsius": 100, "log10_per_second": {"r²SCAN+rVV10": -33.2, "CCSD(T) on a cluster": -37.4, "HSE06-D3(BJ)": -34.4, "rev-vdW-DF2": -31.5, "RPBE": null, "ωB97M-V on a cluster": -35.7}, "spread_in_decades": 5.9}, {"celsius": 200, "log10_per_second": {"r²SCAN+rVV10": -24.3, "CCSD(T) on a cluster": -27.6, "HSE06-D3(BJ)": -25.3, "rev-vdW-DF2": -23.0, "RPBE": null, "ωB97M-V on a cluster": -26.3}, "spread_in_decades": 4.6}, {"celsius": 300, "log10_per_second": {"r²SCAN+rVV10": -18.6, "CCSD(T) on a cluster": -21.3, "HSE06-D3(BJ)": -19.4, "rev-vdW-DF2": -17.5, "RPBE": null, "ωB97M-V on a cluster": -20.2}, "spread_in_decades": 3.8}, {"celsius": 400, "log10_per_second": {"r²SCAN+rVV10": -14.5, "CCSD(T) on a cluster": -16.8, "HSE06-D3(BJ)": -15.2, "rev-vdW-DF2": -13.6, "RPBE": null, "ωB97M-V on a cluster": -15.9}, "spread_in_decades": 3.2}]}]}, "notes": ["A separate search over sites and conformers found no product of this equation alone that lies more than 0.05 eV below this path's.", "HSE06-D3(BJ)'s exact exchange is on VASP's coarser grid (PRECFOCK = Fast). "], "states": {"about": "All of these are r²SCAN+rVV10's, unless a key names another method. An atom's number is its place in the cell, and a bonded neighbour is any atom within about 1.3 times the sum of the covalent radii, which at a saddle can be a mere contact. Energies count from the surface before the step, with any arriving gas far away. An imaginary wavenumber is from DFT's curvature along a direction that the optimiser's model gave, so its size is roughly a lower limit. Stiff vibrations are the harmonic ones above 1300 cm⁻¹, of the atoms around the reacting bonds alone. A slab's gap and edges are those of the whole thin slab at its k-points, surface states and underside included, so they aren't the material's own. Where a molecule has no bound empty level, its LUMO is a state of its box. The dipole is the whole cell's, and is positive where its positive end is on top. Bader's charges are from VASP's smooth valence density, in basins that critic2 found, and in tests lay up to 0.23 e from those of our DFT code (about 6% of Si's, and 10% of H's). ", "in_order": [{"state": "the surface before the step", "is": "a minimum", "lengths_Å": {"O98–H102": 0.97}, "stiff_vibrations_per_cm": [3706], "bonded_neighbours_Å": {"O98": "H102 0.97, Si74 1.63", "H102": "O98 0.97"}, "bader_charges_e": {"O98": -1.5, "H102": 0.7}, "gap_eV": {"r²SCAN+rVV10": 6.71, "HSE06-D3(BJ)": 7.75}, "band_edges_from_the_vacuum_eV": {"r²SCAN+rVV10": {"highest_filled": -8.31, "lowest_empty": -1.6}, "HSE06-D3(BJ)": {"highest_filled": -9.2, "lowest_empty": -1.44}}, "dipole_e_Å": -0.1}, {"state": "the arriving gas", "is": "a molecule of Si₂C₆H₁₉N", "lengths_Å": {"Si113–C118": 1.87}, "bonded_neighbours_Å": {"Si113": "N130 1.73, C118 1.87, C122 1.87, C114 1.87", "C118": "H121 1.09, H120 1.09, H119 1.09, Si113 1.87"}, "bader_charges_e": {"Si113": 2.87, "C118": -0.56}, "homo_lumo_gap_eV": {"r²SCAN+rVV10": 5.45, "HSE06-D3(BJ)": 5.77}}, {"state": "the adsorbed complex", "is": "a minimum off the path, the lowest that was found with the gas whole, which may lie at another site", "energy_eV": -0.95, "lengths_Å": {"Si113–C118": 1.86, "N130–H109": 1.69, "Si113–H109": 2.73}, "bonded_neighbours_Å": {"H109": "O105 1.02", "Si113": "N130 1.77, C118 1.86, C114 1.86, C122 1.87", "C118": "H121 1.09, H119 1.09, H120 1.09, Si113 1.86", "N130": "H140 1.02, Si127 1.77, Si113 1.77"}, "bader_charges_e": {"H109": 0.67, "Si113": 2.85, "C118": -0.72, "N130": -1.92, "sum over the atoms from the gas": 0.1}, "gap_eV": {"r²SCAN+rVV10": 5.27, "HSE06-D3(BJ)": 6.03}, "dipole_e_Å": 0.31}, {"state": "the path's start", "is": "a minimum", "energy_eV": -0.81, "lengths_Å": {"H102–C118": 2.83, "Si113–O98": 3.49, "O98–H102": 0.96, "Si113–C118": 1.87}}, {"state": "the saddle", "is": "a saddle", "energy_eV": 0.87, "lengths_Å": {"H102–C118": 1.24, "Si113–O98": 2.23, "O98–H102": 1.41, "Si113–C118": 2.2}, "angles_deg": {"O98–H102–C118": 174, "Si113–C118–H102": 57, "H102–O98–Si113": 55, "C118–Si113–O98": 73}, "imaginary_wavenumber_per_cm": 565, "bonded_neighbours_Å": {"O98": "Si74 1.58, Si113 2.23", "H102": "C118 1.24, Si113 1.83", "Si113": "N130 1.72, H102 1.83, C114 1.85, C122 1.88, C118 2.20, O98 2.23", "C118": "H121 1.09, H119 1.09, H120 1.10, H102 1.24, Si113 2.20"}, "bader_charges_e": {"O98": -1.53, "H102": 0.31, "Si113": 2.87, "C118": -0.52}, "gap_eV": {"r²SCAN+rVV10": 5.52, "HSE06-D3(BJ)": 6.23}, "dipole_e_Å": 0.5}, {"state": "the path's end", "is": "a minimum", "energy_eV": -2.34, "lengths_Å": {"H102–C118": 1.09, "Si113–O98": 1.64, "O98–H102": 5.52, "Si113–C118": 6.15}, "bonded_neighbours_Å": {"O98": "Si74 1.60, Si113 1.64", "H102": "C118 1.09", "Si113": "O98 1.64, N130 1.74, C114 1.85, C122 1.86", "C118": "H120 1.09, H119 1.09, H102 1.09, H121 1.09"}, "bader_charges_e": {"O98": -1.65, "H102": 0.01, "Si113": 2.98, "C118": 0.03}, "gap_eV": {"r²SCAN+rVV10": 5.31, "HSE06-D3(BJ)": 6.11}, "dipole_e_Å": 0.27}, {"state": "the surface after the step", "is": "a minimum", "lengths_Å": {"Si113–O98": 1.64}, "bonded_neighbours_Å": {"O98": "Si74 1.60, Si113 1.64", "Si113": "O98 1.64, N130 1.74, C114 1.85, C122 1.86"}, "bader_charges_e": {"O98": -1.65, "Si113": 2.98}, "gap_eV": {"r²SCAN+rVV10": 5.31, "HSE06-D3(BJ)": 6.1}, "band_edges_from_the_vacuum_eV": {"r²SCAN+rVV10": {"highest_filled": -6.51, "lowest_empty": -1.2}, "HSE06-D3(BJ)": {"highest_filled": -7.17, "lowest_empty": -1.08}}, "dipole_e_Å": 0.28}, {"state": "the leaving gas", "is": "a molecule of CH₄", "lengths_Å": {"H102–C118": 1.09}, "bonded_neighbours_Å": {"H102": "C118 1.09", "C118": "H119 1.09, H120 1.09, H102 1.09, H121 1.09"}, "bader_charges_e": {"H102": 0.0, "C118": 0.0}, "homo_lumo_gap_eV": {"r²SCAN+rVV10": 9.68, "HSE06-D3(BJ)": 10.15}}]}, "structures": {"about": "Positions in Å of the reacting groups and the atoms that hold them, with the vacuum along +z. The slab is periodic in its plane, so two bonded atoms may be printed a cell apart. The minima and saddles are r²SCAN+rVV10's.", "the path's start": "Si74 1.19 10.58 12.37; O98 1.34 11.21 13.86; H102 1.03 10.68 14.60; Si113 1.22 12.65 17.04; C114 -0.45 12.67 16.19; H115 -0.41 12.41 15.13; H116 -1.14 11.98 16.69; H117 -0.88 13.67 16.27; C118 1.81 10.90 17.31; H119 2.64 10.89 18.03; H120 2.19 10.43 16.40; H121 1.02 10.25 17.72; C122 0.96 13.49 18.69; H123 0.53 14.48 18.56; H124 1.87 13.59 19.29; H125 0.25 12.89 19.26; C126 4.85 14.94 15.29; Si127 3.67 14.59 16.68; C128 2.84 16.16 17.25; C129 4.65 13.82 18.08; N130 2.42 13.49 16.07; H131 5.52 14.09 15.12; H132 5.47 15.81 15.53; H133 4.33 15.17 14.35; H134 2.22 16.58 16.45; H135 2.21 16.02 18.13; H136 3.60 16.90 17.50; H137 5.46 14.49 18.39; H138 5.11 12.88 17.74; H139 4.05 13.59 18.97; H140 2.83 12.85 15.39", "the saddle": "Si74 1.21 10.63 12.42; O98 1.48 11.21 13.86; H102 1.84 10.37 14.94; Si113 1.22 11.71 16.02; C114 -0.57 11.75 15.55; H115 -0.73 12.31 14.63; H116 -0.93 10.73 15.36; H117 -1.18 12.17 16.35; C118 2.15 9.73 15.95; H119 3.00 10.04 16.57; H120 2.55 9.00 15.23; H121 1.39 9.22 16.53; C122 1.16 11.62 17.90; H123 0.69 12.54 18.26; H124 2.12 11.51 18.40; H125 0.51 10.80 18.21; C126 4.40 15.01 15.49; Si127 3.50 13.84 16.63; C128 2.55 14.83 17.89; C129 4.74 12.72 17.46; N130 2.36 12.94 15.62; H131 4.96 14.49 14.71; H132 5.12 15.60 16.06; H133 3.71 15.71 15.00; H134 1.71 15.35 17.43; H135 2.16 14.22 18.71; H136 3.21 15.58 18.33; H137 5.46 13.31 18.03; H138 5.29 12.14 16.71; H139 4.28 12.01 18.16; H140 2.75 12.73 14.70", "the path's end": "Si74 1.14 10.60 12.34; O98 1.12 11.28 13.79; H102 3.40 6.56 15.52; Si113 1.32 11.43 15.41; C114 -0.34 11.74 16.18; H115 -0.76 12.69 15.86; H116 -1.03 10.95 15.88; H117 -0.29 11.74 17.27; C118 3.05 5.53 15.44; H119 3.86 4.84 15.68; H120 2.72 5.35 14.42; H121 2.22 5.37 16.13; C122 2.09 9.86 16.02; H123 2.34 9.91 17.09; H124 3.02 9.63 15.48; H125 1.41 9.01 15.87; C126 4.03 15.01 16.36; Si127 2.76 13.80 16.99; C128 1.24 14.67 17.62; C129 3.48 12.73 18.35; N130 2.33 12.83 15.58; H131 4.91 14.49 15.98; H132 4.37 15.70 17.15; H133 3.62 15.62 15.54; H134 0.77 15.27 16.83; H135 0.49 13.98 18.01; H136 1.51 15.35 18.43; H137 3.81 13.34 19.20; H138 4.34 12.17 17.99; H139 2.74 12.02 18.73; H140 3.19 12.65 15.05"}, "run_times": ["search for the step's paths with the learned potential PET-MAD and D3(BJ) (140 atoms): 6,387 s on 16 vCPUs (AMD EPYC).", "first guesses at the step's saddles with the learned potential PET-MAD and D3(BJ) (140 atoms): 564 s on 16 vCPUs (AMD EPYC).", "searches for saddles and their ends with a learned potential, and not DFT, 3 runs (140 atoms): 51 to 341 s each on one shared H100.", "relaxations with a learned potential, and not DFT, 2 runs (135 to 140 atoms): 24 to 51 s each on one shared H100.", "checks of the proposed structures with the learned potential PET-MAD and D3(BJ), 2 runs (140 atoms): 75 to 370 s each on 8 vCPUs (AMD EPYC).", "search for the lowest product with the learned potential PET-MAD and D3(BJ) (140 atoms): 1,111 s on 16 vCPUs (AMD EPYC).", "single points of a molecule or a capped cluster in HSE06-D3(BJ), ωB97M-V, r²SCAN+rVV10, in a triple-zeta basis, in PySCF, 4 runs (5 to 29 atoms): 11 to 360 s each on 8 vCPUs (AMD EPYC, Intel Xeon).", "CCSD(T) of a molecule or a capped cluster in a triple-zeta basis, with MP2 in a quadruple-zeta one, in PySCF, 2 runs (5 to 6 atoms): 8 to 13 s each on 8 vCPUs (AMD EPYC).", "CCSD(T) of a molecule or a capped cluster in a triple-zeta basis, with MP2 in a quadruple-zeta one, in PySCF, 2 runs (28 to 29 atoms): 941 to 1,861 s each on 16 vCPUs (AMD EPYC).", "single points of a molecule or a capped cluster in HSE06-D3(BJ), ωB97M-V, r²SCAN+rVV10, in a triple-zeta basis, in PySCF, 3 runs (34 atoms): 230 to 459 s each on 16 vCPUs (AMD EPYC, Intel Xeon).", "CCSD(T) of a molecule or a capped cluster in a triple-zeta basis, with MP2 in a quadruple-zeta one, in PySCF, in which at least one calculation stopped for want of memory, 3 runs (34 atoms): 84 to 285 s each on 16 vCPUs (AMD EPYC).", "CCSD(T) of a molecule or a capped cluster in a triple-zeta basis, with MP2 in a quadruple-zeta one, in PySCF, 3 runs (34 atoms): 2,066 to 2,723 s each on 32 vCPUs (AMD EPYC, Intel Xeon)."]}